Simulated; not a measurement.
{"formula": "ScRuGe", "space_group": "P-62m", "property": "Bader charges", "method": {"name": "r²SCAN, with Bader's analysis of the density", "program": "our DFT code", "known_error": "In our tests on over 100 crystals, our DFT code's and VASP's mean charges of an element differed by 0.01 e in the median, and by about 0.3 e at most, in perchlorates, where our DFT code's match a calculation with all the electrons."}, "notes": ["Sites are numbered by element in the order of the structure's list, and are given only where an element's atoms differ by 0.05 e or more.", "A Bader charge is not an oxidation state: in a salt it's usually smaller, and in an alloy it also counts how the atoms share the space.", "Our own script averages the atoms' charges, and gives any maximum of the density on a bond between two like atoms of a non-metal or metalloid to those atoms.", "Electrons between the atoms, as in an electride, count as an atom's unless the density has a maximum there."], "structure": {"cell": {"a": 6.958, "c": 3.457}, "sites": [["Sc", "3f", 0.4006, 0, 0], ["Ru", "3g", 0.7476, 0, 0.5], ["Ge", "1a", 0, 0, 0], ["Ge", "2d", "1/3", "2/3", 0.5]], "relaxed_in": "r²SCAN", "starting_structure": "a calculated one from the Materials Project"}, "values": {"mean_charges_e": {"Sc": 1.58, "Ru": -0.81, "Ge": -0.77}, "charges_of_unlike_sites_e": {"Ge1": -0.15, "Ge2": -1.08}, "mean_basin_volumes_Å3": {"Sc": 10.3, "Ru": 19.9, "Ge": 18.1}}, "ground_state": {"method": "r²SCAN", "program": "our DFT code", "energy_above_hull_meV_per_atom": 0, "magnetic_order": "none"}, "run_times": {"this_property": ["Our DFT code, r²SCAN single point with Bader charges (9 atoms, 686 k-points): 19 s on 4 vCPUs (AMD EPYC)."]}}